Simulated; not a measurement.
{"material": "amorphous SiO₂/largely crystalline HfO₂ with an oxide layer of 50% B and 50% Sc, at 10.9×10¹⁴ cations/cm²", "family": "thinner and thicker dipole layers between amorphous silica and largely crystalline hafnia", "design": {"dopant": "Sc", "codopant": "B", "share": 50, "cations": 12}, "added_cations_1e14_per_cm2": {"B": 5.44, "Sc": 5.44}, "method": "Learned potentials made this structure. NEP89 quenched the two films, and PET-MAD relaxed them, and then, with every mass set to 25 u, melted the middle of the stack at 5000 K, held it at 3200 K for 4.5 ps, cooled it to 1400 K in 9 ps and then to 100 K, and relaxed it. r²SCAN at 500 eV (PAW, Γ point, dipole correction) then relaxed it for up to 12 steps, towards 0.12 eV/Å. Atoms tagged 0 stayed where the potentials put them, and those tagged 2 moved as one body. The undoped stacks' and crystalline oxides' values were calculated beforehand in the DFT code, with the same PAW files. A threshold shift is the vacuum step of a blank, which is the same stack with a layer of HfO₂, less this stack's. The blank's layer has as many cations as this one. What HSE06 adds to the blank is taken from a blank with eight. No cell was tested for whether bonds still join the silica to the hafnia.", "check_against_measurements": "At this dose the method failed its check. With La, Al and Y, mean shifts from the blank were 0.37 V off, where predicting no shift gives 0.29, though the three came out in the measured order. From the stack with no layer, which wasn't the check's zero, they were 0.20 V off. The measured values were interpolated or scaled from other doses, and the other elements and quantities are unchecked at this one. No measured shift was compared for B. Measured with Sc alone, in other stacks: −0.05 V for a whole film of its oxide, with fixed charge taken out (Adachi et al., ECS Transactions 11(4), 157, 2007).", "limits": "There is no silicon channel, gate metal or fixed charge, and the layer was put at the interface by hand. The potentials have no explicit long-range electrostatics. PET-MAD's energies favour large dipoles more than r²SCAN's do, so it probably exaggerates differences between layers. The slab's free faces can set its gap. The melt's height is fixed by an assumed volume for each oxide, which the added thickness mostly repeats.", "note": "This is one small glass. Its step scatters from glass to glass by 0.6 to 1.2 V, depending on the layer, so only the mean of many is a prediction. A state's shares are as the DFT code divides it among the atoms, and another division would give other shares.", "zero_of_the_shifts": "The blank only adds HfO₂ to HfO₂, which should shift nothing, yet its vacuum step lies 0.41 ± 0.05 V from that of the stack with no layer, for an unknown cause. So the zero of these shifts is unsure by about that much, and those from the blank were mostly more negative than the measured ones. This layer's mean shift is negative from the blank and positive from the stack with no layer, so the calculation doesn't show which way it moves a threshold.", "threshold_shift_of_all_cells_V": {"mean": -0.246, "standard_error": 0.081, "cells": 127, "mean_from_the_stack_with_no_layer": 0.161}, "r2SCAN": {"vacuum_step_hafnia_less_silica_eV": -0.695, "slab_gap_eV": 3.699, "highest_filled_state_shares": {"O": 0.96, "Si": 0.0, "Hf": 0.04, "B": 0.0, "Sc": 0.0}, "lowest_empty_state_shares": {"O": 0.27, "Si": 0.02, "Hf": 0.1, "B": 0.0, "Sc": 0.61}, "threshold_shift_V": -0.448, "largest_force_left_eV_per_angstrom": 0.1, "dopants": {"B": {"effective_coordination_number": 2.94, "oxygen_bond_angstrom": 1.372, "share_of_its_oxygens_on_Si": 0.29, "share_of_its_oxygens_on_Hf": 0.59}, "Sc": {"effective_coordination_number": 4.8, "oxygen_bond_angstrom": 2.064, "share_of_its_oxygens_on_Si": 0.42, "share_of_its_oxygens_on_Hf": 0.61}}, "Si_O_Si_bridges": 39, "oxygens_on_one_Si": 18, "O_O_bonds": 0}, "structure_from_the_learned_potentials": {"cell_angstrom": [10.5, 10.5, 30.0], "elements": "O O O O O O Si O Si Si Si O O O O O Si Si Si O O O O O O Si Si Si O O O Si O O O O Si O O O O Si O O O O Si Si O O Si Si O O Si O O O O O Si Si Si Si O O O Si O O O Si O O Hf O O Hf O Hf O O O Hf O Hf O O O O Hf O Hf Hf Hf Hf O O O O O O Hf O O O Hf O Hf O O O O Hf O O Hf Hf O O O Hf O O Hf O Hf O O O Hf Hf O O O Hf Hf O O O O Hf O O O B O O O O Sc O O B O O O Sc B O B O O B O O Sc Sc O O Sc O B Sc", "tags": "101110011011010001010010011000100001011110010000100011110011111001010101211122122221221112212111211211222111121122221212211221122111221221112221111111111111111111111111111111", "positions_angstrom": [[7.921, 2.558, 10.129], [5.072, 6.774, 6.596], [5.802, 5.918, 10.011], [8.182, 4.465, 11.987], [2.248, 10.462, 12.504], [7.881, 7.636, 6.259], [1.552, 8.604, 6.602], [6.408, 8.411, 10.915], [4.249, 5.577, 9.853], [4.148, 9.952, 6.434], [7.415, 9.629, 11.301], [1.276, 7.675, 12.278], [2.979, 3.093, 6.504], [3.477, 6.783, 10.672], [3.766, 5.393, 8.326], [9.77, 1.144, 8.691], [4.413, 2.364, 6.735], [5.501, 9.205, 13.496], [8.202, 1.289, 9.095], [3.915, 4.156, 10.528], [1.189, 4.68, 8.085], [5.832, 3.13, 6.427], [5.246, 5.563, 15.045], [2.469, 7.542, 7.466], [9.342, 5.638, 5.538], [1.947, 6.63, 11.163], [3.251, 1.176, 11.954], [9.357, 4.074, 5.985], [6.7, 7.83, 8.451], [0.802, 9.751, 7.465], [1.84, 5.153, 11.85], [0.252, 5.694, 8.946], [4.373, 0.968, 5.887], [9.897, 6.681, 7.946], [2.63, 5.498, 6.003], [8.205, 6.654, 10.371], [3.447, 0.871, 8.888], [8.942, 1.836, 12.443], [0.641, 9.994, 10.115], [6.566, 2.854, 12.646], [1.053, 6.765, 9.847], [7.42, 2.819, 6.707], [1.883, 1.278, 8.705], [2.671, 6.043, 14.823], [0.444, 3.66, 5.897], [4.423, 2.023, 8.323], [1.805, 4.212, 6.629], [0.62, 0.262, 8.704], [6.515, 10.228, 12.606], [3.784, 10.035, 8.027], [9.432, 7.019, 6.406], [6.34, 7.835, 6.873], [3.516, 3.525, 15.296], [9.929, 4.823, 10.041], [6.766, 7.205, 9.922], [4.079, 4.544, 13.045], [8.34, 2.939, 5.299], [7.462, 1.465, 7.64], [6.171, 7.8, 13.786], [3.753, 0.742, 10.476], [3.806, 4.944, 14.619], [9.059, 5.575, 11.177], [6.653, 2.829, 16.907], [3.541, 6.37, 7.051], [8.438, 3.956, 7.383], [7.546, 0.071, 9.964], [2.795, 9.296, 5.729], [7.899, 2.842, 11.725], [5.598, 9.187, 6.309], [8.846, 9.193, 11.805], [0.24, 7.899, 5.862], [3.044, 4.049, 11.884], [7.778, 3.014, 22.683], [3.613, 1.4, 21.0], [10.114, 6.333, 20.491], [10.242, 4.723, 15.971], [7.777, 10.015, 22.684], [3.939, 1.26, 23.18], [7.054, 1.276, 17.169], [1.274, 6.509, 24.275], [7.822, 1.262, 24.64], [10.306, 6.511, 22.881], [10.305, 3.011, 22.883], [8.448, 10.497, 16.509], [2.569, 4.76, 24.651], [1.274, 3.009, 24.276], [0.077, 0.196, 16.633], [3.674, 8.345, 20.817], [9.096, 1.221, 20.762], [7.821, 4.762, 24.638], [6.528, 3.009, 24.27], [1.264, 10.188, 19.201], [9.191, 4.76, 23.168], [2.026, 3.144, 20.703], [8.594, 5.71, 17.015], [0.338, 8.833, 18.203], [0.128, 1.26, 24.696], [3.734, 4.605, 21.064], [8.229, 0.971, 14.614], [5.382, 1.259, 24.701], [0.714, 2.545, 16.574], [6.502, 9.021, 19.789], [1.274, 10.009, 24.276], [0.127, 4.761, 24.697], [2.528, 6.513, 22.694], [7.881, 3.718, 17.563], [6.372, 7.357, 15.76], [1.216, 5.05, 20.733], [3.417, 9.544, 16.392], [10.304, 10.009, 22.885], [1.755, 4.635, 17.052], [7.682, 8.846, 15.989], [5.052, 10.01, 22.888], [6.528, 6.508, 24.269], [2.569, 1.263, 24.653], [5.381, 8.258, 24.701], [8.514, 3.606, 19.687], [9.192, 1.26, 23.168], [0.004, 2.742, 19.625], [2.526, 3.014, 22.693], [7.779, 6.514, 22.683], [4.985, 8.22, 18.972], [6.514, 3.056, 15.288], [2.569, 8.262, 24.65], [3.941, 8.259, 23.179], [1.088, 7.4, 19.553], [4.848, 4.308, 19.385], [5.381, 4.759, 24.701], [7.82, 8.261, 24.638], [6.934, 6.6, 17.588], [2.731, 10.239, 20.484], [1.136, 6.53, 15.978], [0.127, 8.258, 24.698], [5.052, 3.01, 22.888], [5.205, 3.244, 17.572], [6.528, 10.008, 24.27], [9.192, 8.26, 23.168], [9.273, 8.146, 20.951], [4.811, 8.148, 16.861], [6.587, 3.752, 20.016], [5.053, 6.509, 22.887], [3.939, 4.759, 23.18], [2.526, 10.016, 22.694], [3.81, 9.804, 18.586], [9.061, 4.732, 21.166], [0.69, 3.942, 16.55], [10.276, 0.29, 13.586], [1.902, 8.263, 16.889], [4.077, 9.022, 12.739], [2.402, 2.576, 11.94], [6.078, 1.402, 13.992], [1.044, 1.302, 21.081], [0.217, 7.209, 14.374], [10.379, 1.638, 20.451], [9.855, 6.278, 12.38], [10.009, 7.19, 17.123], [9.321, 5.336, 18.899], [3.079, 2.906, 17.026], [9.169, 1.012, 13.579], [5.244, 10.075, 14.894], [1.018, 1.169, 16.591], [2.611, 9.35, 14.591], [4.369, 1.362, 13.061], [0.252, 7.011, 13.067], [4.334, 6.252, 19.155], [3.1, 3.234, 19.02], [8.193, 9.716, 20.368], [6.698, 4.613, 13.981], [2.392, 0.923, 16.652], [7.768, 5.818, 15.133], [2.742, 6.443, 20.567], [8.995, 9.707, 18.431], [2.969, 9.575, 13.324], [0.233, 9.714, 11.97]]}, "structure_after_r2SCAN": {"cell_angstrom": [10.5, 10.5, 30.0], "elements": "O O O O O O Si O Si Si Si O O O O O Si Si Si O O O O O O Si Si Si O O O Si O O O O Si O O O O Si O O O O Si Si O O Si Si O O Si O O O O O Si Si Si Si O O O Si O O O Si O O Hf O O Hf O Hf O O O Hf O Hf O O O O Hf O Hf Hf Hf Hf O O O O O O Hf O O O Hf O Hf O O O O Hf O O Hf Hf O O O Hf O O Hf O Hf O O O Hf Hf O O O Hf Hf O O O O Hf O O O B O O O O Sc O O B O O O Sc B O B O O B O O Sc Sc O O Sc O B Sc", "tags": "101110011011010001010010011000100001011110010000100011110011111001010101211122122221221112212111211211222111121122221212211221122111221221112221111111111111111111111111111111", "positions_angstrom": [[7.936, 2.55, 10.111], [5.072, 6.774, 6.596], [5.823, 5.86, 9.969], [8.233, 4.375, 11.988], [2.351, 10.308, 12.477], [7.881, 7.636, 6.259], [1.552, 8.604, 6.602], [6.454, 8.36, 10.891], [4.268, 5.515, 9.846], [4.148, 9.952, 6.434], [7.489, 9.557, 11.276], [1.324, 7.57, 12.291], [2.979, 3.093, 6.504], [3.508, 6.703, 10.69], [3.766, 5.393, 8.326], [9.77, 1.144, 8.691], [4.413, 2.364, 6.735], [5.601, 9.021, 13.459], [8.202, 1.289, 9.095], [3.925, 4.074, 10.47], [1.189, 4.68, 8.085], [5.832, 3.13, 6.427], [5.365, 5.362, 14.983], [2.469, 7.542, 7.466], [9.342, 5.638, 5.538], [1.978, 6.535, 11.167], [3.312, 1.063, 11.957], [9.357, 4.074, 5.985], [6.7, 7.83, 8.451], [0.802, 9.751, 7.465], [1.867, 5.041, 11.817], [0.252, 5.694, 8.946], [4.373, 0.968, 5.887], [9.897, 6.681, 7.946], [2.63, 5.498, 6.003], [8.206, 6.579, 10.361], [3.447, 0.871, 8.888], [9.024, 1.761, 12.405], [0.672, 9.968, 10.094], [6.63, 2.699, 12.618], [1.08, 6.728, 9.858], [7.42, 2.819, 6.707], [1.883, 1.278, 8.705], [2.783, 5.833, 14.783], [0.444, 3.66, 5.897], [4.423, 2.023, 8.323], [1.805, 4.212, 6.629], [0.62, 0.262, 8.704], [6.606, 10.092, 12.606], [3.784, 10.035, 8.027], [9.432, 7.019, 6.406], [6.34, 7.835, 6.873], [3.658, 3.313, 15.217], [9.942, 4.787, 10.02], [6.782, 7.149, 9.899], [4.141, 4.406, 12.97], [8.34, 2.939, 5.299], [7.462, 1.465, 7.64], [6.274, 7.611, 13.721], [3.79, 0.688, 10.456], [3.924, 4.744, 14.562], [9.071, 5.511, 11.17], [6.77, 2.542, 16.837], [3.541, 6.37, 7.051], [8.438, 3.956, 7.383], [7.59, 0.05, 9.972], [2.795, 9.296, 5.729], [7.959, 2.755, 11.714], [5.598, 9.187, 6.309], [8.924, 9.112, 11.76], [0.24, 7.899, 5.862], [3.075, 3.935, 11.838], [7.922, 2.638, 22.569], [3.766, 1.028, 20.877], [10.255, 5.967, 20.387], [10.342, 4.423, 15.87], [7.921, 9.639, 22.57], [4.083, 0.884, 23.066], [7.151, 0.984, 17.078], [1.418, 6.133, 24.161], [7.966, 0.886, 24.526], [10.45, 6.135, 22.768], [10.449, 2.635, 22.77], [8.594, 10.251, 16.44], [2.713, 4.384, 24.538], [1.418, 2.633, 24.162], [0.208, -0.076, 16.524], [3.83, 7.972, 20.707], [9.237, 0.877, 20.647], [7.965, 4.385, 24.524], [6.672, 2.632, 24.156], [1.413, 9.87, 19.086], [9.335, 4.384, 23.054], [2.159, 2.784, 20.599], [8.711, 5.396, 16.962], [0.444, 8.511, 18.161], [0.272, 0.883, 24.582], [3.869, 4.234, 20.963], [8.34, 0.8, 14.554], [5.526, 0.882, 24.587], [0.859, 2.258, 16.436], [6.629, 8.666, 19.698], [1.418, 9.632, 24.162], [0.271, 4.384, 24.584], [2.672, 6.137, 22.58], [8.01, 3.407, 17.48], [6.536, 7.129, 15.684], [1.36, 4.687, 20.614], [3.53, 9.253, 16.344], [10.448, 9.633, 22.771], [1.854, 4.349, 16.973], [7.853, 8.616, 15.866], [5.196, 9.633, 22.774], [6.672, 6.132, 24.155], [2.713, 0.887, 24.539], [5.525, 7.882, 24.587], [8.661, 3.231, 19.601], [9.336, 0.884, 23.054], [0.154, 2.367, 19.491], [2.67, 2.638, 22.579], [7.923, 6.137, 22.569], [5.125, 7.857, 18.876], [6.638, 2.839, 15.238], [2.713, 7.886, 24.536], [4.085, 7.883, 23.065], [1.235, 7.067, 19.485], [4.99, 3.944, 19.308], [5.525, 4.383, 24.587], [7.964, 7.885, 24.524], [7.081, 6.349, 17.514], [2.878, 9.879, 20.38], [1.24, 6.247, 15.939], [0.271, 7.882, 24.584], [5.196, 2.633, 22.774], [5.32, 2.947, 17.479], [6.672, 9.632, 24.156], [9.336, 7.883, 23.054], [9.413, 7.796, 20.818], [4.94, 7.854, 16.761], [6.732, 3.372, 19.908], [5.197, 6.132, 22.773], [4.083, 4.383, 23.066], [2.67, 9.639, 22.58], [3.95, 9.457, 18.504], [9.22, 4.352, 21.057], [0.801, 3.652, 16.442], [10.418, 0.255, 13.522], [2.005, 7.973, 16.826], [4.186, 8.872, 12.683], [2.45, 2.458, 11.937], [6.16, 1.215, 13.972], [1.18, 0.938, 20.982], [0.302, 6.993, 14.377], [10.527, 1.271, 20.328], [9.876, 6.229, 12.347], [10.118, 6.87, 17.1], [9.465, 4.972, 18.81], [3.177, 2.635, 16.926], [9.272, 0.923, 13.535], [5.332, 9.879, 14.859], [1.161, 0.88, 16.48], [2.706, 9.121, 14.532], [4.444, 1.229, 13.045], [0.305, 6.885, 13.066], [4.479, 5.881, 19.045], [3.229, 2.891, 18.916], [8.309, 9.375, 20.289], [6.814, 4.41, 13.95], [2.531, 0.64, 16.573], [7.906, 5.592, 15.071], [2.884, 6.083, 20.457], [9.119, 9.442, 18.339], [3.073, 9.398, 13.282], [0.32, 9.63, 11.946]]}, "run_times": ["melt and quench of 2 cells with the learned potential PET-MAD, 64 runs (174 atoms): 3,039 to 5,379 s each on 4 vCPUs (AMD EPYC).", "r²SCAN relaxation, 127 runs (174 atoms): 98 to 826 s each on 16 vCPUs (AMD EPYC, Intel Xeon).", "HSE06 single point, 4 runs (174 atoms): 584 to 919 s each on 16 vCPUs (AMD EPYC, Intel Xeon)."]}